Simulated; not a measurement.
{"formula": "Ag2MnSnS4", "space_group": "Pmn2_1", "property": "phonon spectrum", "method": {"name": "harmonic phonons by finite displacements in r²SCAN", "program": "The DFT code for the forces and phonopy 4.13 for the interpolation, with our own scripts for the force constants and sums", "known_error": "In our tests of r²SCAN on magnetic insulators, mostly with a U, the highest optical frequency at Γ, without any longitudinal shift, was typically 1% from the measured one and at worst 35% (17 crystals), and the entropy, which lacks the spins' part, up to 22% too low (4)."}, "notes": ["The force constants are from frozen waves at 8 distinct wavevectors, on a superlattice that is at least 13 Å across.", "Its magnetic state has less symmetry than its space group, as has any distortion that comes with it, which can split modes, and where it makes two kinds of one named point, the softer is listed.", "The LO–TO splitting is from Born charges and ε∞ found by perturbation theory with PBEsol+U, on the crystal as relaxed in PBEsol+U, with a U of 3.9 eV on Mn, so the longitudinal modes and the highest frequency are less sure than the rest.", "The optical frequencies at Γ are without the shift of the longitudinal modes.", "The sums over the modes are given whether or not the crystal survives to each temperature, and leave out anharmonicity, thermal expansion and the spins' part.", "An instability between the calculated wavevectors could be missed, as could a weak one to a uniform strain.", "The Debye temperature is that of a Debye spectrum with the same mean frequency, and can lie far from the usual one, which rests on the sound waves.", "The dispersion's lines are in the reciprocal axes of the conventional cell, and run from Γ up to the wave that doubles the primitive cell. A point with * is interpolated, which is least sure for the lowest branches, and can make a real mode imaginary. At ζ = 0 the longitudinal modes have their shift for that direction. The moments make some equivalent directions unlike. Each line is only one of those, and its indices don't say which.", "Wavevectors q are in the reciprocal axes of the conventional cell.", "The values leave out spin–orbit coupling.", "The remaining notes are on the crystal's structure and ground state.", "r²SCAN can choose the wrong magnetic order, or give one to a crystal that really has none."], "caution": "The crystal's structure or ground state is in some doubt; see the notes after the results.", "structure": {"cell": {"a": 7.896, "b": 7.143, "c": 6.694}, "sites": [["Ag", "4b", 0.253, 0.1725, 0], ["Mn", "2a", 0, 0.6576, 0.0176], ["Sn", "2a", 0, 0.3362, 0.5139], ["S", "2a", 0, 0.3465, 0.1531], ["S", "2a", 0, 0.6459, 0.6568], ["S", "4b", 0.2495, 0.8321, 0.1222]], "relaxed_in": "r²SCAN", "starting_structure": "a calculated one from the Materials Project"}, "values": {"has_imaginary_modes": false, "highest_frequency_cm-1": 359, "optical_frequencies_at_gamma_cm-1": [29, 36, 42, 44, 48, 48, 49, 50, 57, 61, 63, 75, 81, 82, 98, 120, 132, 138, 142, 147, 148, 177, 180, 213, 219, 220, 228, 238, 243, 246, 253, 263, 267, 271, 275, 282, 287, 321, 323, 328, 329, 333, 340, 343, 343], "highest_longitudinal_frequency_at_gamma_cm-1": 359, "frequencies_at_zone_boundary_cm-1": {"q = (0, 1/2, 0)": [24, 30, 30, 36, 36, 38, 38, 44, 45, 55, 58, 61, 63, 70, 78, 80, 83, 91, 118, 125, 140, 142, 146, 148, 179, 183, 212, 218, 230, 232, 234, 237, 246, 249, 265, 265, 272, 277, 280, 294, 323, 323, 325, 327, 337, 340, 344, 359], "q = (0, 0, 1/2)": [27, 27, 34, 34, 39, 39, 45, 45, 50, 50, 51, 51, 58, 58, 77, 77, 99, 99, 130, 130, 135, 135, 147, 147, 179, 179, 218, 218, 227, 227, 241, 241, 259, 259, 264, 264, 273, 273, 281, 281, 324, 324, 327, 327, 337, 337, 351, 351], "q = (1/2, 0, 0)": [30, 30, 34, 34, 42, 42, 43, 43, 49, 49, 60, 60, 78, 78, 80, 80, 97, 97, 123, 123, 128, 128, 146, 146, 203, 203, 216, 216, 218, 218, 234, 234, 248, 248, 264, 264, 281, 281, 285, 285, 322, 322, 334, 334, 342, 342, 349, 349], "q = (1/2, 1/2, 0)": [31, 31, 32, 32, 37, 37, 47, 47, 60, 60, 61, 61, 77, 77, 80, 80, 99, 99, 123, 123, 126, 126, 145, 145, 204, 204, 212, 212, 223, 223, 232, 232, 244, 244, 267, 267, 277, 277, 285, 285, 322, 322, 334, 334, 340, 340, 349, 349], "q = (0, 1/2, 1/2)": [32, 32, 37, 37, 41, 41, 44, 44, 51, 51, 56, 56, 60, 60, 73, 73, 104, 104, 129, 129, 133, 133, 148, 148, 182, 182, 221, 221, 226, 226, 236, 236, 256, 256, 264, 264, 271, 271, 286, 286, 324, 324, 326, 326, 341, 341, 347, 347], "q = (1/2, 1/2, 1/2)": [33, 33, 36, 36, 41, 41, 46, 46, 52, 52, 56, 56, 74, 75, 82, 82, 114, 114, 129, 129, 132, 132, 132, 133, 208, 208, 213, 213, 224, 224, 226, 226, 249, 250, 267, 267, 275, 276, 285, 285, 322, 322, 337, 337, 338, 338, 346, 346], "q = (1/2, 0, 1/2)": [34, 34, 36, 36, 41, 41, 46, 46, 50, 50, 56, 56, 74, 74, 83, 83, 108, 108, 126, 127, 132, 132, 134, 134, 205, 205, 211, 211, 228, 228, 228, 228, 252, 252, 271, 271, 274, 275, 281, 281, 322, 322, 334, 334, 339, 339, 350, 350]}, "dispersion_cm-1": {"(ζ, 0, 0)": {"ζ = 0": [0, 0, 0, 29, 36, 42, 44, 48, 49, 49, 50, 57, 61, 63, 75, 81, 82, 98, 120, 132, 138, 142, 148, 149, 177, 190, 213, 219, 220, 228, 238, 243, 246, 253, 267, 271, 273, 275, 282, 287, 321, 328, 329, 333, 340, 343, 343, 343], "ζ = 1/4*": [17, 17, 33, 34, 38, 40, 46, 47, 47, 54, 60, 60, 63, 67, 76, 81, 84, 100, 120, 130, 132, 138, 145, 147, 186, 199, 213, 217, 218, 230, 233, 240, 247, 251, 264, 267, 276, 280, 283, 287, 322, 322, 333, 334, 341, 343, 345, 346], "ζ = 1/2": [30, 30, 34, 34, 42, 42, 43, 43, 49, 49, 60, 60, 78, 78, 80, 80, 97, 97, 123, 123, 128, 128, 146, 146, 203, 203, 216, 216, 218, 218, 234, 234, 248, 248, 264, 264, 281, 281, 285, 285, 322, 322, 334, 334, 342, 342, 349, 349]}, "(0, ζ, 0)": {"ζ = 0": [0, 0, 0, 29, 36, 42, 44, 48, 49, 49, 50, 57, 61, 63, 75, 81, 82, 101, 120, 132, 138, 142, 147, 149, 177, 180, 213, 219, 220, 230, 238, 243, 246, 253, 263, 267, 275, 277, 282, 293, 321, 323, 328, 330, 333, 340, 343, 355], "ζ = 1/4*": [16, 18, 30, 39, 40, 41, 42, 44, 47, 50, 52, 59, 60, 62, 78, 79, 82, 98, 119, 129, 139, 142, 147, 148, 178, 182, 214, 215, 226, 231, 235, 242, 245, 252, 264, 266, 273, 278, 281, 294, 322, 323, 327, 328, 335, 340, 344, 357], "ζ = 1/2": [24, 30, 30, 36, 36, 38, 38, 44, 45, 55, 58, 61, 63, 70, 78, 80, 83, 91, 118, 125, 140, 142, 146, 148, 179, 183, 212, 218, 230, 232, 234, 237, 246, 249, 265, 265, 272, 277, 280, 294, 323, 323, 325, 327, 337, 340, 344, 359]}, "(0, 0, ζ)": {"ζ = 0": [0, 0, 0, 29, 36, 42, 44, 48, 49, 49, 50, 57, 61, 63, 75, 81, 82, 98, 120, 132, 138, 142, 147, 149, 177, 180, 219, 220, 223, 228, 238, 243, 246, 257, 263, 267, 271, 277, 286, 287, 321, 323, 328, 329, 334, 340, 343, 359], "ζ = 1/4*": [18, 20, 30, 35, 37, 45, 47, 48, 48, 51, 51, 53, 59, 60, 72, 78, 80, 103, 125, 131, 140, 142, 142, 148, 178, 180, 219, 219, 223, 230, 239, 243, 249, 259, 263, 266, 271, 278, 282, 285, 323, 324, 326, 329, 335, 338, 346, 357], "ζ = 1/2": [27, 27, 34, 34, 39, 39, 45, 45, 50, 50, 51, 51, 58, 58, 77, 77, 99, 99, 130, 130, 135, 135, 147, 147, 179, 179, 218, 218, 227, 227, 241, 241, 259, 259, 264, 264, 273, 273, 281, 281, 324, 324, 327, 327, 337, 337, 351, 351]}}, "density_of_states": {"bin_width_cm-1": 20, "percent_of_modes": [0, 10, 14, 7, 3, 3, 8, 4, 0, 3, 5, 8, 5, 8, 4, 0, 11, 6]}, "mean_frequency_cm-1": 175, "mean_frequency_by_element_cm-1": {"Ag": 67, "Mn": 156, "Sn": 141, "S": 241}, "debye_temperature_of_the_mean_frequency_K": 335, "widest_gap_cm-1": 28, "branch_groups": [{"branches": 24, "range_cm-1": [0, 149], "kinetic_energy_percent": {"Ag": 47, "Sn": 19, "Mn": 17, "S": 16}}, {"branches": 16, "range_cm-1": [177, 294], "kinetic_energy_percent": {"S": 84, "Mn": 11}}, {"branches": 8, "range_cm-1": [320, 359], "kinetic_energy_percent": {"S": 84, "Sn": 14}}], "zero_point_energy_meV_per_atom": 32.5, "vibrational_free_energy_meV_per_atom": {"50 K": 31, "100 K": 25, "200 K": 2, "298 K": -31, "600 K": -176, "1000 K": -427}, "vibrational_entropy_J_per_K_mol_atoms": {"50 K": 7.1, "100 K": 15.4, "200 K": 28.1, "298 K": 37.0, "600 K": 53.7, "1000 K": 66.3}, "isochoric_heat_capacity_J_per_K_mol_atoms": {"50 K": 9.0, "100 K": 15.2, "200 K": 21.2, "298 K": 23.1, "600 K": 24.4, "1000 K": 24.8}, "isochoric_specific_heat_at_298_K_J_per_g_K": 0.357, "mean_on_site_force_constant_N_per_m": {"Ag": 45, "Mn": 103, "Sn": 217, "S": 124}, "rms_displacement_along_one_axis_at_298_K_Å": {"Ag": 0.184, "Mn": 0.134, "Sn": 0.115, "S": 0.131}, "rms_displacement_along_one_axis_at_0_K_Å": {"Ag": 0.057, "Mn": 0.053, "Sn": 0.041, "S": 0.056}, "rms_displacement_by_axis_at_298_K_Å": {"Ag": {"a": 0.203, "b": 0.178, "c": 0.17}, "Mn": {"a": 0.127, "b": 0.14, "c": 0.135}, "Sn": {"a": 0.113, "b": 0.118, "c": 0.115}, "S": {"a": 0.136, "b": 0.129, "c": 0.129}}}, "ground_state": {"method": "r²SCAN", "program": "dft", "energy_above_hull_meV_per_atom": 5, "magnetic_order": "antiferromagnetic"}, "notes_on_the_results": {"notes": ["The zone's boundary is listed only where a wave doubles the cell. The softest mode there has 57% of its kinetic energy on Ag, 19% on S and 17% on Sn, and moves the atoms mostly along a. Ag moves furthest.", "The forces are those of its calculated antiferromagnetic order at 0 K.", "The remaining notes are on the crystal's structure and ground state.", "The crystal lies 5 meV per atom above another structure of this formula, one built by analogy with a form of Ag₂ZnSnS₄, in space group I-4.", "Without a U, the gap in r²SCAN of a compound with moments on an open d shell can be several times too narrow."]}, "run_times": {"this_property": ["r²SCAN single point, 217 runs (spin-polarised): from 23 s (32 atoms, 32 k-points) to 4.3 min (64 atoms, 16 k-points) on 16 vCPUs, summing to 5.8 h.", "PBEsol+U single point (32 atoms, 16 k-points, spin-polarised): 81 s on 4 vCPUs (Intel Xeon).", "PBEsol+U single point, 2 runs (32 atoms, spin-polarised): 31 s (54 k-points) and 57 s (64 k-points) on 16 vCPUs.", "PBEsol+U relaxation (32 atoms, 32 k-points, spin-polarised, 6 steps): 27 s on 16 vCPUs (AMD EPYC).", "PBEsol+U single point with band energies, 3 runs (32 atoms, 54 k-points, spin-polarised): from 51 s (bands at 6 k-points) to 6.5 min (bands at 88 k-points) on 16 vCPUs (Intel Xeon), summing to 8.6 min.", "PBEsol+U DFPT permittivity and Born charges with their ground state (32 atoms, 54 k-points, further k-points of its own for the field's response, spin-polarised): 25 min on 16 vCPUs (Intel Xeon).", "phonopy, phonon spectrum and thermal properties from given force constants (16 atoms): 5 s on 4 vCPUs (AMD EPYC).", "phonopy, phonon density of states from given force constants (16 atoms): 3 s on 4 vCPUs (AMD EPYC).", "phonopy, phonon dispersion from given force constants (16 atoms): 2 s on 4 vCPUs (AMD EPYC).", "Together these used 102 vCPU-hours."]}}